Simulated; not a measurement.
{"formula": "MgZrPdAu", "space_group": "F-43m", "property": "Mössbauer parameters", "of": {"nucleus": "197Au"}, "method": {"name": "r²SCAN", "program": "dft", "known_error": "In our tests on ten salts, and no alloy, its splittings missed the measured ones by 0.4 mm/s on average, and by as much where they were small."}, "notes": ["The parameters are for atoms at rest. They are calculated with harder PAW data than usual. Velocities are for the γ ray of 77.3 keV.", "The line was fitted to shifts from −1.47 to +2.45 mm/s, so one outside that range may be further off.", "The values leave out spin–orbit coupling."], "structure": {"cell": {"a": 6.606}, "sites": [["Mg", "4a", 0, 0, 0], ["Zr", "4b", 0.5, 0.5, 0.5], ["Pd", "4c", 0.25, 0.25, 0.25], ["Au", "4d", 0.75, 0.75, 0.75]], "relaxed_in": "r²SCAN", "starting_structure": "a calculated one from the Open Quantum Materials Database"}, "values": {"sites": {"Au": {"isomer_shift_mm_per_s": null, "quadrupole_splitting_mm_per_s": 0}}}, "ground_state": {"method": "r²SCAN", "program": "dft", "energy_above_hull_meV_per_atom": 8, "magnetic_order": "none"}, "notes_on_the_results": {"notes": ["At Au the isomer shift comes out as +5.69 mm/s.", "By Löwdin's projections, Au's d orbitals hold 9.61 electrons. These counts move charge from anions to cations, so they compare only between sites with like neighbours, and to about 0.03 electron.", "The isomer shift is against a source in Pt, from the density at the nucleus by a straight line that is fitted to the measured shifts of 12 sites. It misses those by nearly a fifth of their range, so the shift isn't given as a value."]}, "run_times": {"this_property": ["r²SCAN single point with electric field gradients, 2 runs (4 atoms, 800 eV cutoff): 34 s (5,488 k-points) and 76 s (24×24×24 k-mesh) on 4 vCPUs (AMD EPYC).", "r²SCAN single point (4 atoms, 14×14×14 k-mesh): 15 s on 4 vCPUs (AMD EPYC).", "Together these used 8.3 vCPU-minutes."]}}